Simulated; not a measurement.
{"series": "Guests making the same hops into vacancies of amorphous Ta₅₀N₃₂O₁₈, in which only the guest changes", "guest": "In", "host": "amorphous Ta₅₀N₃₂O₁₈", "what": "One In atom on a site of Ta, hopping into a vacancy of that site's element beside it. A real glass needn't diffuse by vacancies, which can close up, above all when it's warm.", "method": "Plane-wave PAW DFT in our DFT code, in neutral cells at the host's own lattice, with a Gaussian smearing of 0.1 eV and no vibrational terms. r²SCAN relaxed the atoms to about 0.025 eV/Å, and ran climbing-image elastic bands to 0.06, at the one k-point (¼, ¼, ¼) and without the program's default test that a top has only one unstable direction. Its energies are single points with a search for lower electronic states, on a shifted 2×2×2 mesh, with a smooth cutoff centred on 540 eV, and are extrapolated to no smearing. PBEsol and RPBE have the same structures, scaled to the host's volume in that functional, with no relaxation or search of their own, so a very low barrier can come out negative. They start from r²SCAN's state, or for a foreign guest from V to Ni afresh, with a moment on it.", "search": "The learned potential PET-MAD-S 1.6 tried 24 random vacancies, each with up to three of its nearest like atoms. 22 stayed open at both ends of a hop with a barrier, and each took its easiest such hop. r²SCAN ran 12 of them for the host's own atom, and these are among those that it confirmed. So they aren't a fair sample of all its sites, and probably favour that atom over a guest. A guest starts from that atom's band. The potential also relaxed three bowed paths for it, and r²SCAN ran the lowest that went another way, if that was about as low. Other neighbours' hops, and the vacancy's way back round the guest, weren't tried.", "definitions": "The substitution energy is that of exchanging a host atom for the guest, with both elements as reservoirs. It and the binding count from any lower state to which the host relaxed once its atom was put back (host_settled_by_eV). A vacancy's formation energy is against its own element too. The binding is positive where the guest makes the vacancy cheaper to form. The barrier is the path's top over its start. The activation over the host's own atom is the guest's barrier, less that atom's on the same hop and less the binding. An element's reference is its crystal, relaxed in each functional: body-centred tetragonal In; body-centred cubic Ta. A rate is (kT/h) exp(−barrier/kT), with that prefactor assumed, for a guest that is already at the start. It ignores the hop back, and so is no rate of diffusion. Neighbours lie within 0.45 Å of the sum of the two covalent radii. Charges and volumes are Bader's, and are null where the program warned of unstable basins at or beside the guest, and for Be, whose charges proved erratic. Moments are Hirshfeld's, and in a host that is otherwise no magnet a small one on the cell alone may be an artefact. atoms_near lists those within 3.6 Å of the guest, by their x, y and z from it in Å. band is at the one k-point, and gives each image's distance of the guest from its start in Å, and its energy in eV. Of the other bands, an unfinished one was usually stopped as too high, so its top is no saddle, and one to no well ends under 0.05 eV below its top. band's_warnings are the program's own codes. estimated_change_at_a_relaxed_volume_eV comes from the pressures and the bulk modulus, and isn't included in any value.", "lab_check": "This sort of host hasn't been checked. In metallic glasses, changes between guests in the main method's mean activation over the host's own atom missed those in measured activation energies of diffusion by 105% of their size.", "known_errors": "Sites differ, and one guest's barriers in one host scatter by a median 60% of their mean. A missed path leaves a barrier too high. Twice as many bowed paths from another seed moved 48 barriers by a mean of 0.000 eV (0.0% of their mean size). Going from the one k-point to the mesh moved 1309 barriers of voids and vacancies by a mean of 0.05 eV (5% of their mean size), and a 3×3×3 mesh then moved 16 voids' barriers by a mean of 0.02 eV (1% of their mean size). VASP's r²SCAN, on the same structures, differed from 23 barriers by a mean of 0.005 eV (0.5% of their mean size). The test of a top's order left 13 voids' barriers unchanged, 12 of them in metallic glasses. Three more, in trial cells of nitrides, gave no comparison, as the repeat found a lower start. No larger cell was tried.", "the_host": {"cells": "3 periodic cells with no surface, chosen from four or five for a low energy and no strong Bragg peak, though so small a cell can be partly ordered or demixed. Learned potentials quenched them from the melt (NEP89, under 1 GPa, at about 100 and 600 K/ps; PET-MAD-S 1.6 at about 300 K/ps), with springs to keep hot anions from pairing. The learned PET-MAD-S 1.6 annealed each briefly and kept whichever of 410 or more local disturbances, swaps of unlike atoms among them, lowered it, and r²SCAN relaxed it to about zero stress. Such a glass can still settle further, and a deposited film can be more porous, less pure or crystalline.", "atoms_in_a_cell": {"N": 36, "O": 20, "Ta": 56}, "in_r²SCAN_without_spin": {"density_g_cm3": 13.16, "one_cell's_rough_bulk_modulus_GPa": 230, "states_at_the_Fermi_level_per_eV_and_atom": 0.28, "mean_Bader_charges_e": {"N": -1.71, "O": -1.29, "Ta": 1.56}}}, "over_the_hops": {"on_Ta_sites": {"substitution_energy_eV": {"count": 4, "mean": {"r²SCAN": 2.39, "PBEsol": 2.45, "RPBE": 2.41}, "r²SCAN's_range": [1.58, 3.15], "r²SCAN's_standard_error": 0.32, "methods'_agreement_beyond_0.05_eV": {"on_each_member's_sign": {"agree": 4, "disagree": 0}, "on_each_pair's_order": {"agree": 6, "disagree": 0}}}, "binding_to_the_vacancy_eV": {"count": 3, "mean": {"r²SCAN": 0.36, "PBEsol": 0.3, "RPBE": 0.23}, "r²SCAN's_range": [-0.12, 0.76], "r²SCAN's_standard_error": 0.26, "methods'_agreement_beyond_0.05_eV": {"on_each_member's_sign": {"agree": 3, "disagree": 0}, "on_each_pair's_order": {"agree": 3, "disagree": 0}}}, "barrier_eV": {"count": 3, "mean": {"r²SCAN": 1.13, "PBEsol": 1.15, "RPBE": 0.98}, "r²SCAN's_range": [0.96, 1.47], "r²SCAN's_standard_error": 0.17, "methods'_agreement_beyond_0.05_eV": {"on_each_member's_sign": {"agree": 3, "disagree": 0}, "on_each_pair's_order": {"agree": 2, "disagree": 0, "too_close_to_tell": 1}}}, "activation_over_the_host's_own_atom_eV": {"count": 3, "mean": {"r²SCAN": -0.97, "PBEsol": -0.91, "RPBE": -0.93}, "r²SCAN's_range": [-1.58, -0.64], "r²SCAN's_standard_error": 0.3, "methods'_agreement_beyond_0.05_eV": {"on_each_member's_sign": {"agree": 3, "disagree": 0}, "on_each_pair's_order": {"agree": 2, "disagree": 1}}}}}, "hops": [{"hop": 1, "cell": 1, "between_sites_of": "Ta", "barrier_eV": {"r²SCAN": 0.96, "PBEsol": 1.0, "RPBE": 0.6}, "substitution_energy_eV": {"r²SCAN": 3.15, "PBEsol": 3.17, "RPBE": 3.05}, "binding_to_the_vacancy_eV": {"r²SCAN": 0.44, "PBEsol": 0.26, "RPBE": 0.3}, "activation_over_the_host's_own_atom_eV": {"r²SCAN": -1.58, "PBEsol": -1.4, "RPBE": -1.51}, "barrier_of_the_host's_own_atom_eV": {"r²SCAN": 2.1, "PBEsol": 2.14, "RPBE": 1.8}, "vacancy's_formation_energy_with_no_guest_eV": {"r²SCAN": 0.29, "PBEsol": 0.33, "RPBE": -0.15}, "log10_of_the_hop's_rate_per_s": {"100 °C": {"r²SCAN": -0.1, "PBEsol": -0.6, "RPBE": 4.8, "spread": 5.4}, "400 °C": {"r²SCAN": 5.9, "PBEsol": 5.7, "RPBE": 8.7, "spread": 3.0}}, "in_r²SCAN": {"with_no_vacancy": {"distance_from_the_site_Å": 0.2, "neighbours": {"N": {"count": 5, "shortest_Å": 2.15, "mean_Å": 2.37}, "Ta": {"count": 10, "shortest_Å": 2.88, "mean_Å": 3.17}}, "charge_e": 0.95, "volume_Å³": 14.3, "moment_μB": 0.0}, "at_the_start": {"neighbours": {"N": {"count": 4, "shortest_Å": 2.11, "mean_Å": 2.24}, "Ta": {"count": 10, "shortest_Å": 2.92, "mean_Å": 3.24}}, "charge_e": 1.27, "volume_Å³": 13.9, "moment_μB": 0.0}, "at_the_top": {"neighbours": {"N": {"count": 1, "shortest_Å": 2.15, "mean_Å": 2.15}, "O": {"count": 3, "shortest_Å": 2.09, "mean_Å": 2.14}, "Ta": {"count": 6, "shortest_Å": 2.77, "mean_Å": 3.17}}, "charge_e": 1.58, "volume_Å³": 13.3, "moment_μB": 0.0, "atoms_near": "O 0.15 1.96 0.72; O 1.67 -0.29 1.31; N 0.07 -2.11 -0.41; O -0.67 1.03 -1.82; N -2.64 0.51 -0.06; O 1.48 -0.75 -2.13; Ta -0.80 -1.04 -2.44; Ta 0.21 -0.24 2.96; Ta -1.99 2.10 1.25; O 2.05 2.11 -1.20; N -0.92 -1.98 2.38; Ta 0.87 -2.81 1.37; N -1.87 0.60 2.74; Ta 0.41 3.24 -0.95; Ta -2.50 1.82 -1.58"}, "moving_most_across_the_top": "the guest", "jump_Å": 3.33, "neighbours_left_behind": 13, "other_atoms_that_moved_over_1_Å": [], "band": [[0.0, 0.0], [0.1, 0.12], [0.1, 0.07], [0.1, 0.13], [0.8, 0.54], [1.9, 0.86], [2.9, -0.1], [3.2, -0.09], [3.3, -0.2], [3.3, -0.39], [3.3, -0.24]], "band's_warnings": ["neb_end_point"], "moved_with_spin": false, "rise_in_the_cell's_pressure_from_start_to_top_GPa": 1.79, "estimated_change_at_a_relaxed_volume_eV": {"barrier": -0.03}}}, {"hop": 2, "cell": 1, "between_sites_of": "Ta", "barrier_eV": {"r²SCAN": 0.97, "PBEsol": 1.04, "RPBE": 0.92}, "end_over_start_eV": {"r²SCAN": 0.23, "PBEsol": 0.24, "RPBE": 0.4}, "substitution_energy_eV": {"r²SCAN": 1.58, "PBEsol": 1.7, "RPBE": 1.58}, "binding_to_the_vacancy_eV": {"r²SCAN": -0.12, "PBEsol": -0.08, "RPBE": -0.33}, "activation_over_the_host's_own_atom_eV": {"r²SCAN": -0.64, "PBEsol": -0.69, "RPBE": -0.51}, "barrier_of_the_host's_own_atom_eV": {"r²SCAN": 1.73, "PBEsol": 1.81, "RPBE": 1.76}, "vacancy's_formation_energy_with_no_guest_eV": {"r²SCAN": 1.15, "PBEsol": 1.38, "RPBE": 0.66}, "log10_of_the_hop's_rate_per_s": {"100 °C": {"r²SCAN": -0.1, "PBEsol": -1.1, "RPBE": 0.5, "spread": 1.6}, "400 °C": {"r²SCAN": 5.9, "PBEsol": 5.4, "RPBE": 6.3, "spread": 0.9}}, "in_r²SCAN": {"with_no_vacancy": {"distance_from_the_site_Å": 0.4, "neighbours": {"N": {"count": 2, "shortest_Å": 2.31, "mean_Å": 2.39}, "Ta": {"count": 10, "shortest_Å": 2.74, "mean_Å": 3.01}}, "charge_e": 0.13, "volume_Å³": 17.3, "moment_μB": 0.0}, "at_the_start": {"neighbours": {"N": {"count": 2, "shortest_Å": 2.18, "mean_Å": 2.22}, "Ta": {"count": 11, "shortest_Å": 2.84, "mean_Å": 3.12}}, "charge_e": 0.35, "volume_Å³": 17.5, "moment_μB": 0.0, "atoms_near": "N 1.32 1.73 -0.12; N -1.99 0.88 0.58; Ta 2.09 0.87 1.71; Ta -0.68 -2.76 -0.30; N -1.64 -1.92 1.42; Ta -2.77 -0.96 -0.16; Ta -0.70 0.03 -2.90; Ta 2.30 -1.78 0.85; Ta 2.76 0.53 -1.22; Ta 0.32 2.48 -1.82; N -0.29 -1.93 -2.46; Ta -1.87 -0.13 2.58; N -2.66 -0.28 -2.08; Ta 1.72 -1.85 -2.30; O 1.47 -3.03 -0.63; Ta -2.61 1.76 -1.37; Ta 0.09 -2.45 2.46"}, "at_the_top": {"neighbours": {"N": {"count": 2, "shortest_Å": 2.12, "mean_Å": 2.15}, "Ta": {"count": 5, "shortest_Å": 2.71, "mean_Å": 3.12}}, "charge_e": 0.62, "volume_Å³": 20.1, "moment_μB": 0.0, "atoms_near": "N -2.11 0.13 -0.17; N 1.34 1.16 -1.26; Ta 2.23 -0.35 1.51; Ta -2.05 -1.01 1.94; N -1.63 -2.66 0.66; Ta 2.64 -0.28 -1.81; Ta 0.09 1.88 -2.63; Ta -2.82 -1.73 -0.86; N -1.45 2.85 -1.62; Ta 0.50 0.31 3.54; N 0.49 3.52 0.53"}, "moving_most_across_the_top": "the guest", "at_the_end": {"neighbours": {"N": {"count": 4, "shortest_Å": 2.11, "mean_Å": 2.38}, "Ta": {"count": 9, "shortest_Å": 2.8, "mean_Å": 3.14}}, "charge_e": 0.79, "volume_Å³": 15.8, "moment_μB": 0.0}, "jump_Å": 2.42, "neighbours_left_behind": 8, "other_atoms_that_moved_over_1_Å": [], "band": [[0.0, 0.0], [0.1, 0.07], [0.1, 0.23], [0.2, 0.42], [0.6, 0.72], [1.0, 0.87], [1.5, 0.68], [2.0, 0.41], [2.2, 0.35], [2.3, 0.27], [2.4, 0.2]], "moved_with_spin": false, "rise_in_the_cell's_pressure_from_start_to_top_GPa": 0.95, "estimated_change_at_a_relaxed_volume_eV": {"barrier": -0.02}}}, {"hop": 3, "cell": 2, "between_sites_of": "Ta", "no_barrier": "From both sites the guest relaxed to within 1 Å of one place, so it makes no hop between them.", "no_binding": "The guest's places with and without the vacancy are 1.4 Å apart, so the difference between two sites might count as binding.", "substitution_energy_eV": {"r²SCAN": 2.35, "PBEsol": 2.41, "RPBE": 2.4}, "barrier_of_the_host's_own_atom_eV": {"r²SCAN": 0.73, "PBEsol": 0.62, "RPBE": 0.75}, "vacancy's_formation_energy_with_no_guest_eV": {"r²SCAN": 0.76, "PBEsol": 0.92, "RPBE": 0.44}, "in_r²SCAN": {"with_no_vacancy": {"distance_from_the_site_Å": 0.1, "neighbours": {"N": {"count": 3, "shortest_Å": 2.08, "mean_Å": 2.31}, "O": {"count": 1, "shortest_Å": 2.33, "mean_Å": 2.33}, "Ta": {"count": 8, "shortest_Å": 2.68, "mean_Å": 2.94}}, "charge_e": 0.63, "volume_Å³": 14.8, "moment_μB": 0.0}, "at_the_start": {"neighbours": {"N": {"count": 3, "shortest_Å": 2.09, "mean_Å": 2.26}, "Ta": {"count": 6, "shortest_Å": 2.81, "mean_Å": 3.1}}, "charge_e": 0.91, "volume_Å³": 16.4, "moment_μB": 0.0}}}, {"hop": 4, "cell": 3, "between_sites_of": "Ta", "doubts": ["Some of these results are doubtful; see the notes after them."], "barrier_eV": {"r²SCAN": 1.47, "PBEsol": 1.42, "RPBE": 1.43}, "end_over_start_eV": {"r²SCAN": 1.41, "PBEsol": 1.39, "RPBE": 1.45}, "substitution_energy_eV": {"r²SCAN": 2.48, "PBEsol": 2.53, "RPBE": 2.62}, "binding_to_the_vacancy_eV": {"r²SCAN": 0.76, "PBEsol": 0.72, "RPBE": 0.72}, "activation_over_the_host's_own_atom_eV": {"r²SCAN": -0.7, "PBEsol": -0.63, "RPBE": -0.78}, "barrier_of_the_host's_own_atom_eV": {"r²SCAN": 1.41, "PBEsol": 1.34, "RPBE": 1.49}, "vacancy's_formation_energy_with_no_guest_eV": {"r²SCAN": -0.07, "PBEsol": 0.82, "RPBE": -0.15}, "log10_of_the_hop's_rate_per_s": {"100 °C": {"r²SCAN": -7.0, "PBEsol": -6.3, "RPBE": -6.5, "spread": 0.7}, "400 °C": {"r²SCAN": 2.1, "PBEsol": 2.5, "RPBE": 2.4, "spread": 0.4}}, "in_r²SCAN": {"with_no_vacancy": {"distance_from_the_site_Å": 0.3, "neighbours": {"N": {"count": 2, "shortest_Å": 2.29, "mean_Å": 2.38}, "O": {"count": 1, "shortest_Å": 2.49, "mean_Å": 2.49}, "Ta": {"count": 9, "shortest_Å": 2.71, "mean_Å": 3.01}}, "charge_e": 0.18, "volume_Å³": 16.9, "moment_μB": 0.0, "cell's_moment_μB": 0.4}, "at_the_start": {"neighbours": {"N": {"count": 1, "shortest_Å": 2.14, "mean_Å": 2.14}, "O": {"count": 1, "shortest_Å": 2.35, "mean_Å": 2.35}, "Ta": {"count": 8, "shortest_Å": 2.75, "mean_Å": 3.1}}, "charge_e": 0.52, "volume_Å³": 17.2, "moment_μB": 0.0, "atoms_near": "N 1.85 1.08 0.16; O 1.00 -2.10 0.37; N -0.16 -1.21 -2.38; Ta -2.22 -0.45 -1.56; Ta 1.41 1.29 2.14; O -1.26 -1.64 2.03; Ta -1.69 0.38 2.35; N -0.05 2.91 -0.41; Ta 1.50 2.08 -1.60; Ta -0.53 -2.81 -1.16; N -3.10 -0.37 0.45; Ta 0.85 -1.81 2.51; Ta -0.93 3.03 1.36; N -0.23 1.82 -2.92; Ta -1.73 2.53 -1.60; N 0.12 0.38 3.52; Ta -2.64 -2.35 0.57"}, "at_the_top": {"neighbours": {"N": {"count": 2, "shortest_Å": 2.12, "mean_Å": 2.2}, "O": {"count": 1, "shortest_Å": 2.06, "mean_Å": 2.06}, "Ta": {"count": 8, "shortest_Å": 2.78, "mean_Å": 3.21}}, "charge_e": 1.23, "volume_Å³": 15.4, "moment_μB": 0.0, "atoms_near": "O -0.09 -1.66 1.22; N 0.73 1.69 1.05; N -1.45 -0.76 -1.58; N 2.62 -0.48 0.18; Ta 0.38 2.62 -0.85; N 1.28 -0.60 -2.47; Ta -0.37 0.68 -2.91; Ta -1.84 -2.43 -0.44; O 2.26 2.03 -0.88; Ta 2.11 -1.94 1.49; Ta 2.79 1.32 1.21; Ta -0.12 -2.15 -2.54; N -1.48 2.26 -2.07; Ta -3.38 0.06 -0.78; Ta 0.17 1.88 2.95"}, "moving_most_across_the_top": "the guest", "at_the_end": {"neighbours": {"N": {"count": 4, "shortest_Å": 2.14, "mean_Å": 2.33}, "O": {"count": 1, "shortest_Å": 2.08, "mean_Å": 2.08}, "Ta": {"count": 8, "shortest_Å": 2.81, "mean_Å": 3.14}}, "charge_e": 1.36, "volume_Å³": 13.8, "moment_μB": 0.0}, "jump_Å": 1.89, "neighbours_left_behind": 6, "other_atoms_that_moved_over_1_Å": [], "band": [[0.0, 0.0], [0.1, 0.03], [0.2, 0.07], [0.4, 0.21], [0.6, 0.4], [0.8, 0.78], [1.0, 1.11], [1.3, 1.45], [1.5, 1.56], [1.7, 1.53], [1.9, 1.49]], "moved_with_spin": false, "rise_in_the_cell's_pressure_from_start_to_top_GPa": 0.43, "estimated_change_at_a_relaxed_volume_eV": {"barrier": 0.0}}, "notes_on_the_results": {"doubts": ["At the start, a host atom lies over 1 Å from its place in the hop of the host's own atom."]}}], "run_times": ["r²SCAN relaxations and elastic bands in our DFT code, for a hop into a vacancy, 4 runs (111 atoms): 40 to 63 s each on one H200.", "searches for lower electronic states, and single points in r²SCAN, PBEsol and RPBE, in our DFT code, 6 runs (111 to 112 atoms): 53 to 161 s each on one H200.", "a search for paths on the learned potential PET-MAD-S 1.6, 4 runs (111 atoms): 74 to 930 s each on 4 vCPUs (AMD EPYC).", "r²SCAN relaxations and elastic bands in our DFT code, for a hop into a vacancy, 4 runs (111 atoms): 31 to 65 s each on one H100.", "searches for lower electronic states, and single points in r²SCAN, PBEsol and RPBE, in our DFT code, 9 runs (111 to 112 atoms): 51 to 196 s each on one H100.", "r²SCAN relaxations in our DFT code, of a guest on the host's site, 4 runs (112 atoms): 218 to 463 s each on 8 vCPUs (AMD EPYC).", "r²SCAN relaxation of an element's crystal in our DFT code, 2 runs (1 atoms): 19 to 119 s each on 8 vCPUs (AMD EPYC, Intel Xeon).", "PBEsol relaxation of an element's crystal in our DFT code, 2 runs (1 atoms): 14 to 98 s each on 8 vCPUs (AMD EPYC, Intel Xeon).", "RPBE relaxation of an element's crystal in our DFT code, 2 runs (1 atoms): 14 to 97 s each on 8 vCPUs (AMD EPYC, Intel Xeon)."]}